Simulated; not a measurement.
{"fragment": "CCN", "formula": "C2N", "face": "IrSi(011)", "about": "Part of a survey of atoms and small clusters of C, B, Si and P, some with N or O, which a precursor or co-reactant might leave in the thermal atomic layer deposition of IrSi on itself. The slab was cut from the crystal at rev-vdW-DF2's lattice (a = 5.556, b = 3.295, c = 6.265 Å), and is 7.4 Å thick, with its lowest 50% of atoms held and Si outermost. In rev-vdW-DF2 it had the lowest surface energy, by only 1 to 3%, of 38 endings of 9 low-index faces that aren't polar, each in its smallest cell, at chemical potentials midway between those of the film's equilibria with its two neighbouring solids. In rev-vdW-DF2's tests of this slab with Cl, CO and an adatom, a finer k-mesh than the energies' moved an energy of adsorption by up to 0.03 eV (1.6%), and more held layers by 0.07 eV (4.1%), where the percentages are of those energies' mean size.", "method": "Plane-wave PAW DFT. rev-vdW-DF2 made the structures and vibrations, from starts that learned potentials proposed, and r²SCAN+rVV10, optB88-vdW and RPBE are single points on those structures. optB88-vdW is close kin to rev-vdW-DF2, so their agreement shows little, and RPBE has no dispersion, so it binds large fragments too weakly. A star marks what is adsorbed. Each fragment is alone in its cell on a clean face, where a film that grows is crowded and rough. Energies are electronic, with no zero-point energy unless they say so. The slab is Ir48Si48, with its lowest 48 atoms held, in a cell of 1.57 nm² by 22.5 Å, with a dipole correction. Its k-mesh is 2×2 shifted for structures and 2×2 shifted for energies, which are extrapolated from a Gaussian smearing of 0.2 eV. Each energy had a search for lower electronic states. rev-vdW-DF2's also tested for a magnet, and the other methods have spin only where it found one. Free molecules and solids were relaxed in rev-vdW-DF2 too, in cells and meshes of their own, and each method has one cutoff for them and the slab. Atoms count as bonded within 1.22 times the sum of their covalent radii plus 0.1 Å, and hollows of different stacking aren't told apart. Wavenumbers are with the slab held still, so by the reduced mass the stretch of a bond to one of its atoms is too low, by up to about half where that atom is much the lighter.", "search": "The learned potential PET-MAD relaxed 112 starts, which were made by docking it at random sites. It then tried 64 changes to the lowest. Another learned potential relaxed 144 more starts. DFT relaxed 5 of the proposed structures.", "known_errors": ["Against 9 binding energies of H, O and small molecules on Ru, Rh and Ir, derived from measurements, the mean absolute error was 0.33 eV (29% of the mean size) in rev-vdW-DF2, 0.49 (43%) in r²SCAN+rVV10, 0.33 (29%) in optB88-vdW and 0.29 (25%) in RPBE. In rev-vdW-DF2, all of them were too strong. RPBE's error is mostly that of NH₃ and two alkanes, which it binds too weakly or not at all. In rev-vdW-DF2, 7 differences between them of over 0.2 eV (0.61 on average) were 25% off, and 100% had the right sign. So rev-vdW-DF2 missed our pass mark (0.2 eV and 25%, with differences under 50% off and 85% right in sign). Trends between faces are barely tested. No measured case had a halogen, a precursor or a large ligand, or was on Mo or a compound.", "No measured case had B, Si, P, a bare cluster or a C–C scission, and the error in an energy of formation grows with each atom.", "A random 75 early fragments were searched again, about three times as hard and from another seed. In rev-vdW-DF2 that found a state over 0.1 eV lower (3% of a mean formation energy) in 6 of them, by at most 0.8 eV. The larger ones among them had had about 50 to 65 starts on PET-MAD, where later ones have 112."], "first_starts_that_became_something_else_on_PET-MAD": {"cyclo[CCN]*": 1}, "formation_energy_eV": {"reaction": "2 CH4(g) + NH3(g) → CCN* + 5.5 H2(g)", "rev-vdW-DF2": 4.52, "r²SCAN+rVV10": 4.94, "optB88-vdW": 4.49, "RPBE": 5.36, "range": "0.87 eV, 18% of their mean size (0.45 eV without RPBE)", "signs": "agree"}, "in_rev-vdW-DF2": {"bonded": "C to 2 Ir and 1 Si; N to 1 Si", "bonds_to_the_slab_Å": {"C1–Si(s)": [1.87], "C1–Ir(s)": [2.16, 2.26], "N3–Si(s)": [1.89]}, "own_bonds_Å": {"C1–C2": 1.35, "C2–N3": 1.22}, "bader_charge_e": -1.5, "bader_charges_e": {"C1": -0.79, "C2": 0.73, "N3": -1.44}, "work_function_eV": {"clean": 4.95, "with_it": 5.04}, "d_band_centre_of_the_bonded_atoms_when_clean_eV": -2.11, "largest_move_of_a_slab_atom_Å": 0.31, "poses_and_their_eV_above_it_on_the_structures_mesh": [["C to 2 Ir and 1 Si; N to 1 Si", 0.0], ["C to 2 Ir and 1 Si", 0.25], ["C to 1 Ir and 1 Si; C to 1 Si; N to 1 Si", 0.4], ["C to 1 Ir and 1 Si; C to 1 Si; N to 1 Si", 0.47]], "structure_Å": "C1 0.00 0.00 0.84; C2 -0.97 0.77 1.38; N3 -1.97 1.43 1.62; Ir(s) -0.73 -1.10 -0.87; Ir(s) 0.81 1.48 -0.66; Si(s) 1.62 -0.76 0.30; Si(s) -2.97 2.17 0.20"}, "run_times": ["a search for a fragment's poses with the learned potential PET-MAD (99 atoms): 469 s on 16 vCPUs (AMD EPYC).", "relaxations with a learned potential, and not DFT (99 atoms): 27 s on one shared H100.", "rev-vdW-DF2 relaxation of a slab, 6 runs (96 to 99 atoms): 55 to 320 s each on 16 vCPUs (AMD EPYC, Intel Xeon).", "rev-vdW-DF2 single point on a slab, with a search for lower electronic states, 3 runs (96 to 99 atoms): 24 to 422 s each on 16 vCPUs (AMD EPYC, Intel Xeon).", "r²SCAN+rVV10 single point on a slab, with a search for lower electronic states, 2 runs (96 to 99 atoms): 126 to 546 s each on 16 vCPUs (AMD EPYC, Intel Xeon).", "optB88-vdW single point on a slab, with a search for lower electronic states, 2 runs (96 to 99 atoms): 24 to 87 s each on 16 vCPUs (AMD EPYC, Intel Xeon).", "RPBE single point on a slab, with a search for lower electronic states, 2 runs (96 to 99 atoms): 22 to 42 s each on 16 vCPUs (AMD EPYC, Intel Xeon).", "rev-vdW-DF2 force constants of an adsorbate by finite differences in the DFT code (99 atoms): 1,665 s on 16 vCPUs (Intel Xeon)."]}